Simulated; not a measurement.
{"material": "Al on 6H-SiC(000-1)", "family": "contacts to silicon carbide", "design": {"semiconductor": "6H-SiC", "face": "(000-1)", "contact": "Al"}, "name": "Al on 6H-SiC(000-1)", "semiconductor": "6H-SiC", "semiconductor_face": "(000-1)", "contact": "Al", "contact_structure": "fcc", "contact_space_group": "Fm-3m", "spin": "none, so any magnetic order is left out", "terminating_element": null, "segregated_element": null, "method": "Periodic cells of alternating semiconductor and contact, each with two interfaces and its own orientation of the contact, which takes the strain. The learned potential PET-MAD chose each cell's endings and arrangement. Our DFT code then relaxed all but the semiconductor's middle in r²SCAN (PAW, 480 eV). A barrier joins r²SCAN's Fermi level to the bulk's HSE06 band edges through the electrostatic potential in that middle, with spin–orbit coupling in the valence edge. It is the named face's, and the interface energy is the mean of that face's and the opposite one's. The interface energy is against the bulk semiconductor and the strained contact, whose strain energy is the learned potential's, at the chemical potentials given, and against the pure element for any added atoms. A relaxation has settled once its forces are under 0.12 eV/Å and the next step promises under 0.03 eV, or once they are under 0.35 eV/Å and two steps have gained under 0.03 eV.", "check_against_measurements": {"summary": "This method failed its comparison with measurements on such contacts. Against 8 published barriers of cleanly laid or reacted contacts on bare 6H-SiC, it was 0.39 eV off (root mean square), and 0.18 eV too high on average. Seven more, on oxygen-covered 3C-SiC, were 0.71 eV too low. Over all 15, the difference between two contacts was 0.51 eV off, which is worse than the 0.41 eV of predicting none, and had the right sign in only 12 of 23 pairs that differ by 0.2 eV or more. Most compounds, and interface energies, are unchecked. The calculated gaps are 0.11 to 0.14 eV under the measured ones in Hara's thesis (Kyoto University). So these values are this method's, and aren't known to be a real contact's.", "properties": {}}, "notes": ["on this polar face the barrier is rough, as the potential's slope in the semiconductor's middle is followed in a straight line to the face", "every interface is clean and at 0 K; the search lets the outer 3 to 4 Å of each crystal mix, which for a reactive metal can take up most or all of the contact, as that may be only 11 Å thick", "the search is short and can miss the lowest arrangement, and the barriers have no image lowering or band bending", "the k-mesh is shifted to leave out the zone's centre, so states at a band's very edge aren't sampled; a negative barrier means that the Fermi level lies in the band, and its size is rough", "VASP supplied the band edges' small steps from the k-mesh to the true extrema, and the spin–orbit shift", "the search could add or remove outer atoms, so the element that meets the contact needn't be the one that usually ends this face"], "electron_barrier_eV": 1.95, "hole_barrier_eV": 0.96, "hse06_band_gap_eV": 2.91, "interface_energy_J_per_m2": 1.51, "values_are": "means over the cells", "cells_without_a_result": 0, "barrier_standard_error_eV": 0.14, "barrier_standard_error_is": "from the 0.27 eV by which such a contact's cells usually scatter", "chemical_potentials_against_the_elements_eV": {"Si": -0.36, "C": -0.36, "Al": 0.0}, "cells": [{"contact_face": "(311)", "contact_strains_percent": [1.8, -2.5], "area_angstrom2": 65.6, "formula": "C72Al54Si71", "electron_barrier_eV": 1.97, "hole_barrier_eV": 0.94, "interface_energy_J_per_m2": 1.62, "rough_electron_barrier_at_the_opposite_face_eV": 1.31, "k_mesh": [4, 4, 1], "largest_force_eV_per_angstrom": 0.072, "relaxation_settled": true, "thickest_mixed_layer_angstrom": 0.0, "contact_atoms": 54, "contact_atoms_over_3.6_angstrom_from_the_semiconductors": 38, "structure_from_the_learned_potential": {"lattice_angstrom": [[-3.077, 5.329, 0.0], [-7.692, -7.993, 0.0], [1.843, 0.664, 36.613]], "species": ["Al", "Al", "Al", "Al", "Al", "Al", "Al", "Al", "Al", "Al", "Al", "Al", "Al", "Al", "Al", "Si", "Si", "Al", "Si", "Si", "Si", "Si", "Si", "C", "C", "C", "C", "C", "C", "C", "C", "Si", "Si", "Si", "Si", "Si", "Si", "Si", "Si", "C", "C", "C", "C", "C", "C", "C", "C", "Si", "Si", "Si", "Si", "Si", "Si", "Si", "Si", "C", "C", "C", "C", "C", "C", "C", "C", "Si", "Si", "Si", "Si", "Si", "Si", "Si", "Si", "C", "C", "C", "C", "C", "C", "C", "C", "Si", "Si", "Si", "Si", "Si", "Si", "Si", "Si", "C", "C", "C", "C", "C", "C", "C", "C", "Si", "Si", "Si", "Si", "Si", "Si", "Si", "Si", "C", "C", "C", "C", "C", "C", "C", "C", "Si", "Si", "Si", "Si", "Si", "Si", "Si", "Si", "C", "C", "C", "C", "C", "C", "C", "C", "Si", "Si", "Si", "Si", "Si", "Si", "Si", "Si", "C", "C", "C", "C", "C", "C", "C", "C", "Si", "Si", "Si", "Si", "Si", "Si", "Si", "Si", "C", "C", "C", "C", "C", "C", "C", "C", "Al", "Al", "Al", "Al", "Al", "Al", "Al", "Al", "Al", "Al", "Al", "Al", "Al", "Al", "Al", "Al", "Al", "Al", "Al", "Al", "Al", "Al", "Al", "Al", "Al", "Al", "Al", "Al", "Al", "Al", "Al", "Al", "Al", "Al", "Al", "Al", "Al", "Al"], "cartesian_positions_angstrom": [[-8.835, -2.045, -15.103], [-2.051, 3.214, -15.109], [-2.903, 0.548, -15.032], [-4.747, -4.629, -15.033], [-3.758, -2.067, -14.995], [-6.354, -1.304, -14.083], [-7.251, -4.034, -14.03], [-8.095, -6.629, -13.637], [-5.714, 1.567, -13.162], [-1.526, -1.125, -13.092], [-2.999, 2.005, -12.836], [-9.588, -3.379, -12.824], [-4.16, -0.556, -12.793], [-8.661, -0.618, -12.747], [-5.172, -3.163, -12.634], [-1.555, -0.914, -10.426], [-6.168, 1.762, -10.422], [-7.698, -6.226, -10.456], [-7.729, -0.875, -10.364], [-4.591, -0.878, -10.36], [-3.082, 1.772, -10.352], [-9.225, -3.533, -10.352], [-6.126, -3.519, -10.361], [-7.672, -4.38, -9.82], [-1.595, 0.835, -9.793], [-6.15, -1.73, -9.78], [-4.63, 0.9, -9.759], [-3.077, -1.805, -9.764], [-3.083, 3.554, -9.755], [-9.196, -1.798, -9.735], [-4.609, -4.435, -9.731], [-7.684, -4.437, -7.909], [-1.536, 0.878, -7.902], [-3.074, -1.783, -7.868], [-6.158, -1.764, -7.867], [-3.077, 3.556, -7.864], [-4.619, 0.893, -7.86], [-9.231, -1.777, -7.87], [-4.613, -4.438, -7.85], [-9.221, -5.332, -7.273], [-3.077, -0.002, -7.256], [-4.619, -2.658, -7.248], [-6.157, -5.327, -7.25], [-0.003, 0.001, -7.247], [-7.688, -2.666, -7.249], [-4.614, 2.666, -7.239], [-6.152, 0.005, -7.236], [-7.69, -2.666, -5.355], [-6.152, 0.001, -5.344], [-4.613, 2.666, -5.347], [-6.156, -5.328, -5.354], [-4.616, -2.661, -5.35], [-3.074, 0.0, -5.356], [-9.225, -5.331, -5.365], [-0.001, 0.001, -5.355], [-9.229, -1.776, -4.722], [-4.616, -4.439, -4.72], [-3.076, -1.775, -4.719], [-7.693, -4.441, -4.721], [-6.154, -1.776, -4.717], [-4.613, 0.888, -4.718], [-3.072, 3.552, -4.724], [-1.538, 0.889, -4.723], [-9.23, -1.776, -2.831], [-4.615, -4.441, -2.831], [-3.077, -1.776, -2.831], [-7.692, -4.441, -2.831], [-6.153, -1.776, -2.831], [-4.615, 0.888, -2.831], [-3.077, 3.553, -2.831], [-1.538, 0.888, -2.831], [-7.692, -6.217, -2.204], [-6.153, -3.553, -2.204], [-4.615, -0.888, -2.204], [-9.23, -3.553, -2.204], [-7.692, -0.888, -2.204], [-6.153, 1.776, -2.204], [-1.538, -0.888, -2.204], [-3.077, 1.776, -2.204], [-7.692, -6.217, -0.317], [-6.153, -3.553, -0.317], [-4.615, -0.888, -0.317], [-9.23, -3.553, -0.317], [-7.692, -0.888, -0.317], [-6.153, 1.776, -0.317], [-1.538, -0.888, -0.317], [-3.077, 1.776, -0.317], [-7.692, -2.664, 0.307], [-6.153, 0.0, 0.307], [-4.615, 2.664, 0.307], [-6.153, -5.329, 0.307], [-4.615, -2.664, 0.307], [-3.077, 0.0, 0.307], [-9.23, -5.329, 0.307], [0.0, 0.0, 0.307], [-7.692, -2.664, 2.2], [-6.153, 0.0, 2.2], [-4.615, 2.664, 2.2], [-6.153, -5.329, 2.2], [-4.615, -2.664, 2.2], [-3.077, 0.0, 2.2], [-9.23, -5.329, 2.2], [0.0, 0.0, 2.2], [-7.692, -6.217, 2.831], [-6.153, -3.553, 2.831], [-4.615, -0.888, 2.831], [-9.23, -3.553, 2.831], [-7.692, -0.888, 2.831], [-6.153, 1.776, 2.831], [-1.538, -0.888, 2.831], [-3.077, 1.776, 2.831], [-7.692, -6.219, 4.722], [-6.153, -3.553, 4.725], [-4.615, -0.89, 4.726], [-9.231, -3.555, 4.724], [-7.691, -0.889, 4.727], [-6.153, 1.775, 4.726], [-1.539, -0.891, 4.723], [-3.078, 1.774, 4.724], [-9.231, -1.777, 5.344], [-4.615, -4.44, 5.35], [-3.078, -1.779, 5.349], [-7.691, -4.443, 5.344], [-6.151, -1.778, 5.353], [-4.615, 0.886, 5.352], [-3.078, 3.549, 5.346], [-1.54, 0.885, 5.342], [-1.537, 0.881, 7.238], [-7.69, -4.446, 7.24], [-9.232, -1.777, 7.241], [-3.078, 3.549, 7.243], [-3.08, -1.784, 7.247], [-4.616, -4.44, 7.25], [-4.616, 0.885, 7.253], [-6.151, -1.779, 7.255], [-1.537, 2.657, 7.848], [-7.695, -2.669, 7.848], [-10.768, -2.668, 7.852], [-3.073, -0.01, 7.86], [-6.151, -5.33, 7.868], [-4.62, 2.664, 7.863], [-6.159, 0.001, 7.866], [-4.612, -2.669, 7.887], [-7.7, -2.668, 9.748], [-9.224, -5.339, 9.754], [-10.77, -2.671, 9.766], [-3.062, -0.014, 9.77], [-4.622, 2.666, 9.777], [-6.16, 0.006, 9.777], [-6.152, -5.332, 9.788], [-4.608, -2.669, 9.821], [-7.688, -4.441, 10.354], [-4.611, 0.884, 10.334], [-3.078, 3.544, 10.342], [-6.158, -1.776, 10.343], [-1.525, 0.882, 10.369], [-9.242, -1.785, 10.359], [-4.618, -4.443, 10.425], [-3.07, -1.783, 10.433], [-4.317, 0.84, 12.27], [-6.472, -1.678, 12.281], [-7.857, -4.271, 12.345], [-2.893, 3.402, 12.318], [-1.586, 1.02, 12.394], [-9.191, -1.91, 12.372], [-4.694, -4.631, 12.465], [-3.011, -1.582, 12.48], [-5.327, -0.412, 14.307], [-0.352, -0.329, 14.328], [-7.101, -5.755, 14.35], [-6.13, -3.165, 14.335], [-4.464, 2.39, 14.327], [-3.735, -2.324, 15.429], [-2.827, 0.346, 15.388], [-7.7, 0.286, 15.47], [-1.896, 2.984, 15.424], [-8.612, -2.376, 15.44], [-4.329, 3.757, 16.726], [-8.002, -6.943, 16.716], [-5.247, 1.07, 16.704], [-7.076, -4.296, 16.727], [-6.144, -1.625, 16.725], [-9.513, -3.583, 17.905], [-8.594, -0.947, 17.895], [-2.729, 1.766, 17.857], [-4.588, -3.592, 17.874], [-3.659, -0.883, 17.878], [-7.018, -2.845, 19.112], [-6.095, -0.16, 19.124], [-7.921, -5.54, 19.12], [-5.157, 2.492, 19.125], [-1.154, -0.197, 19.159], [-4.501, -2.126, 20.262], [-3.556, 0.57, 20.314], [-5.458, -4.808, 20.315], [-2.647, 3.18, 20.374], [-9.456, -2.141, 20.432]]}, "structure_relaxed_in_r2scan": {"lattice_angstrom": [[-3.077, 5.329, 0.0], [-7.692, -7.993, 0.0], [1.816, 0.724, 36.688]], "species": ["Al", "Al", "Al", "Al", "Al", "Al", "Al", "Al", "Al", "Al", "Al", "Al", "Al", "Al", "Al", "Si", "Si", "Al", "Si", "Si", "Si", "Si", "Si", "C", "C", "C", "C", "C", "C", "C", "C", "Si", "Si", "Si", "Si", "Si", "Si", "Si", "Si", "C", "C", "C", "C", "C", "C", "C", "C", "Si", "Si", "Si", "Si", "Si", "Si", "Si", "Si", "C", "C", "C", "C", "C", "C", "C", "C", "Si", "Si", "Si", "Si", "Si", "Si", "Si", "Si", "C", "C", "C", "C", "C", "C", "C", "C", "Si", "Si", "Si", "Si", "Si", "Si", "Si", "Si", "C", "C", "C", "C", "C", "C", "C", "C", "Si", "Si", "Si", "Si", "Si", "Si", "Si", "Si", "C", "C", "C", "C", "C", "C", "C", "C", "Si", "Si", "Si", "Si", "Si", "Si", "Si", "Si", "C", "C", "C", "C", "C", "C", "C", "C", "Si", "Si", "Si", "Si", "Si", "Si", "Si", "Si", "C", "C", "C", "C", "C", "C", "C", "C", "Si", "Si", "Si", "Si", "Si", "Si", "Si", "Si", "C", "C", "C", "C", "C", "C", "C", "C", "Al", "Al", "Al", "Al", "Al", "Al", "Al", "Al", "Al", "Al", "Al", "Al", "Al", "Al", "Al", "Al", "Al", "Al", "Al", "Al", "Al", "Al", "Al", "Al", "Al", "Al", "Al", "Al", "Al", "Al", "Al", "Al", "Al", "Al", "Al", "Al", "Al", "Al"], "cartesian_positions_angstrom": [[-8.832, -2.07, -15.133], [-2.039, 3.186, -15.119], [-2.884, 0.534, -15.073], [-4.716, -4.639, -15.063], [-3.746, -2.067, -15.018], [-6.349, -1.336, -14.112], [-7.24, -4.069, -14.044], [-8.104, -6.626, -13.61], [-5.746, 1.609, -13.068], [-1.537, -1.086, -13.054], [-3.023, 1.994, -12.846], [-9.589, -3.376, -12.818], [-4.189, -0.561, -12.791], [-8.649, -0.613, -12.745], [-5.219, -3.172, -12.632], [-1.561, -0.908, -10.416], [-6.174, 1.762, -10.399], [-7.694, -6.225, -10.419], [-7.723, -0.872, -10.363], [-4.597, -0.877, -10.357], [-3.078, 1.773, -10.358], [-9.22, -3.532, -10.355], [-6.129, -3.522, -10.357], [-7.675, -4.379, -9.809], [-1.595, 0.837, -9.79], [-6.149, -1.731, -9.775], [-4.628, 0.905, -9.76], [-3.079, -1.803, -9.764], [-3.081, 3.558, -9.765], [-9.189, -1.8, -9.736], [-4.612, -4.438, -9.725], [-7.682, -4.434, -7.904], [-1.537, 0.879, -7.898], [-3.074, -1.781, -7.867], [-6.156, -1.76, -7.866], [-3.077, 3.558, -7.871], [-4.617, 0.896, -7.86], [-9.227, -1.775, -7.869], [-4.61, -4.438, -7.846], [-9.222, -5.33, -7.274], [-3.076, 0.0, -7.254], [-4.616, -2.656, -7.246], [-6.153, -5.325, -7.25], [0.001, 0.003, -7.251], [-7.684, -2.662, -7.248], [-4.61, 2.669, -7.243], [-6.148, 0.008, -7.233], [-7.688, -2.664, -5.352], [-6.15, 0.003, -5.342], [-4.612, 2.666, -5.347], [-6.155, -5.327, -5.352], [-4.615, -2.66, -5.347], [-3.074, 0.001, -5.354], [-9.225, -5.328, -5.364], [0.0, 0.002, -5.354], [-9.229, -1.776, -4.725], [-4.615, -4.439, -4.722], [-3.075, -1.775, -4.722], [-7.693, -4.44, -4.724], [-6.154, -1.774, -4.719], [-4.612, 0.89, -4.72], [-3.073, 3.553, -4.726], [-1.538, 0.89, -4.726], [-9.23, -1.776, -2.831], [-4.615, -4.441, -2.831], [-3.077, -1.776, -2.831], [-7.692, -4.441, -2.831], [-6.153, -1.776, -2.831], [-4.615, 0.888, -2.831], [-3.077, 3.553, -2.831], [-1.538, 0.888, -2.831], [-7.692, -6.217, -2.204], [-6.153, -3.553, -2.204], [-4.615, -0.888, -2.204], [-9.23, -3.553, -2.204], [-7.692, -0.888, -2.204], [-6.153, 1.776, -2.204], [-1.538, -0.888, -2.204], [-3.077, 1.776, -2.204], [-7.692, -6.217, -0.317], [-6.153, -3.553, -0.317], [-4.615, -0.888, -0.317], [-9.23, -3.553, -0.317], [-7.692, -0.888, -0.317], [-6.153, 1.776, -0.317], [-1.538, -0.888, -0.317], [-3.077, 1.776, -0.317], [-7.692, -2.664, 0.307], [-6.153, 0.0, 0.307], [-4.615, 2.664, 0.307], [-6.153, -5.329, 0.307], [-4.615, -2.664, 0.307], [-3.077, 0.0, 0.307], [-9.23, -5.329, 0.307], [0.0, 0.0, 0.307], [-7.692, -2.664, 2.2], [-6.153, 0.0, 2.2], [-4.615, 2.664, 2.2], [-6.153, -5.329, 2.2], [-4.615, -2.664, 2.2], [-3.077, 0.0, 2.2], [-9.23, -5.329, 2.2], [0.0, 0.0, 2.2], [-7.692, -6.217, 2.831], [-6.153, -3.553, 2.831], [-4.615, -0.888, 2.831], [-9.23, -3.553, 2.831], [-7.692, -0.888, 2.831], [-6.153, 1.776, 2.831], [-1.538, -0.888, 2.831], [-3.077, 1.776, 2.831], [-7.691, -6.218, 4.72], [-6.152, -3.552, 4.723], [-4.615, -0.889, 4.724], [-9.23, -3.554, 4.722], [-7.69, -0.888, 4.726], [-6.153, 1.775, 4.724], [-1.539, -0.89, 4.722], [-3.077, 1.774, 4.722], [-9.229, -1.775, 5.346], [-4.614, -4.438, 5.353], [-3.077, -1.778, 5.35], [-7.689, -4.442, 5.345], [-6.149, -1.777, 5.354], [-4.614, 0.888, 5.354], [-3.077, 3.551, 5.347], [-1.537, 0.886, 5.344], [-1.535, 0.883, 7.233], [-7.686, -4.444, 7.234], [-9.228, -1.774, 7.236], [-3.077, 3.552, 7.238], [-3.077, -1.781, 7.244], [-4.613, -4.436, 7.248], [-4.615, 0.888, 7.25], [-6.146, -1.777, 7.25], [-1.533, 2.661, 7.846], [-7.69, -2.666, 7.847], [-10.764, -2.664, 7.855], [-3.069, -0.007, 7.864], [-6.146, -5.327, 7.871], [-4.616, 2.668, 7.867], [-6.156, 0.003, 7.868], [-4.606, -2.664, 7.896], [-7.698, -2.669, 9.734], [-9.222, -5.336, 9.739], [-10.769, -2.668, 9.759], [-3.06, -0.013, 9.765], [-4.622, 2.669, 9.775], [-6.161, 0.006, 9.769], [-6.15, -5.332, 9.782], [-4.603, -2.67, 9.824], [-7.689, -4.44, 10.349], [-4.612, 0.884, 10.325], [-3.075, 3.545, 10.338], [-6.159, -1.778, 10.341], [-1.525, 0.889, 10.374], [-9.239, -1.788, 10.36], [-4.62, -4.448, 10.439], [-3.07, -1.778, 10.456], [-4.345, 0.838, 12.235], [-6.434, -1.69, 12.256], [-7.824, -4.302, 12.319], [-2.896, 3.429, 12.289], [-1.574, 1.015, 12.382], [-9.199, -1.92, 12.352], [-4.719, -4.648, 12.462], [-2.988, -1.562, 12.507], [-5.332, -0.413, 14.252], [-0.346, -0.354, 14.296], [-7.1, -5.778, 14.322], [-6.149, -3.183, 14.294], [-4.412, 2.364, 14.272], [-3.706, -2.33, 15.319], [-2.818, 0.343, 15.357], [-7.71, 0.278, 15.455], [-1.894, 2.965, 15.4], [-8.634, -2.407, 15.439], [-4.338, 3.748, 16.698], [-8.006, -6.957, 16.711], [-5.254, 1.093, 16.686], [-7.071, -4.304, 16.708], [-6.136, -1.637, 16.685], [-9.518, -3.595, 17.894], [-8.602, -0.953, 17.903], [-2.741, 1.763, 17.861], [-4.599, -3.589, 17.888], [-3.676, -0.904, 17.872], [-7.024, -2.831, 19.105], [-6.104, -0.137, 19.104], [-7.918, -5.509, 19.128], [-5.154, 2.528, 19.114], [-1.146, -0.175, 19.142], [-4.52, -2.097, 20.264], [-3.578, 0.586, 20.298], [-5.458, -4.78, 20.33], [-2.666, 3.199, 20.367], [-9.471, -2.14, 20.412]]}}, {"contact_face": "(100)", "contact_strains_percent": [-4.7, -5.6], "area_angstrom2": 57.4, "formula": "C63Al54Si63", "electron_barrier_eV": 1.78, "hole_barrier_eV": 1.13, "interface_energy_J_per_m2": 1.3, "rough_electron_barrier_at_the_opposite_face_eV": 1.0, "k_mesh": [6, 4, 1], "largest_force_eV_per_angstrom": 0.047, "relaxation_settled": true, "thickest_mixed_layer_angstrom": 0.0, "contact_atoms": 54, "contact_atoms_over_3.6_angstrom_from_the_semiconductors": 40, "structure_from_the_learned_potential": {"lattice_angstrom": [[4.615, 2.664, 0.0], [-7.692, 7.993, 0.0], [0.199, -3.898, 37.89]], "species": ["Al", "Al", "Al", "Al", "Al", "Al", "Al", "Al", "Al", "Al", "Al", "Al", "Al", "Al", "Al", "Si", "Si", "Si", "Si", "Si", "Si", "Si", "C", "C", "C", "C", "C", "C", "C", "Si", "Si", "Si", "Si", "Si", "Si", "Si", "C", "C", "C", "C", "C", "C", "C", "Si", "Si", "Si", "Si", "Si", "Si", "Si", "C", "C", "C", "C", "C", "C", "C", "Si", "Si", "Si", "Si", "Si", "Si", "Si", "C", "C", "C", "C", "C", "C", "C", "Si", "Si", "Si", "Si", "Si", "Si", "Si", "C", "C", "C", "C", "C", "C", "C", "Si", "Si", "Si", "Si", "Si", "Si", "Si", "C", "C", "C", "C", "C", "C", "C", "Si", "Si", "Si", "Si", "Si", "Si", "Si", "C", "C", "C", "C", "C", "C", "C", "Si", "Si", "Si", "Si", "Si", "Si", "Si", "C", "C", "C", "C", "C", "C", "C", "Si", "Si", "Si", "Si", "Si", "Si", "Si", "C", "C", "C", "C", "C", "C", "C", "Al", "Al", "Al", "Al", "Al", "Al", "Al", "Al", "Al", "Al", "Al", "Al", "Al", "Al", "Al", "Al", "Al", "Al", "Al", "Al", "Al", "Al", "Al", "Al", "Al", "Al", "Al", "Al", "Al", "Al", "Al", "Al", "Al", "Al", "Al", "Al", "Al", "Al", "Al"], "cartesian_positions_angstrom": [[-2.793, 3.962, -15.037], [-4.133, 6.28, -15.034], [0.849, 2.957, -15.022], [-3.181, 9.934, -15.02], [-1.457, 1.613, -14.991], [-0.478, 5.309, -14.999], [-5.497, 8.612, -14.996], [-1.81, 7.61, -14.996], [0.078, 7.155, -12.99], [1.433, 4.562, -12.933], [-6.104, 6.966, -12.937], [2.917, 2.078, -12.879], [0.178, 1.5, -12.883], [-3.393, 7.584, -12.861], [-1.291, 3.942, -12.868], [0.006, 7.111, -10.423], [-3.088, 7.118, -10.407], [-1.535, 4.427, -10.408], [1.535, 4.444, -10.391], [-6.155, 7.103, -10.393], [0.006, 1.77, -10.379], [3.072, 1.787, -10.378], [-1.54, 6.218, -9.806], [-4.615, 6.216, -9.773], [-3.081, 3.557, -9.772], [0.006, 3.548, -9.758], [-3.08, 8.892, -9.758], [-6.148, 8.876, -9.756], [3.074, 3.563, -9.755], [-1.539, 6.218, -7.89], [-4.615, 6.217, -7.875], [-3.077, 3.555, -7.875], [0.002, 3.553, -7.865], [-3.077, 8.886, -7.865], [3.077, 3.557, -7.861], [-6.15, 8.882, -7.861], [-3.075, 5.331, -7.258], [-1.538, 7.99, -7.258], [-0.002, 5.333, -7.258], [-1.539, 2.669, -7.248], [-4.613, 7.991, -7.248], [-3.076, 10.661, -7.245], [1.54, 2.666, -7.245], [-4.613, 7.993, -5.35], [-3.074, 5.331, -5.356], [-1.536, 7.992, -5.355], [-1.538, 2.667, -5.35], [0.0, 5.332, -5.356], [0.001, 0.001, -5.348], [1.539, 2.665, -5.348], [1.54, 0.887, -4.72], [-4.613, 6.216, -4.723], [-3.074, 8.881, -4.722], [-3.077, 3.554, -4.723], [-1.537, 6.218, -4.723], [3.077, 3.554, -4.72], [0.0, 3.555, -4.722], [1.538, 0.888, -2.831], [-4.615, 6.217, -2.831], [-3.077, 8.882, -2.831], [-3.077, 3.553, -2.831], [-1.538, 6.217, -2.831], [3.077, 3.553, -2.831], [0.0, 3.553, -2.831], [0.0, 1.776, -2.204], [-6.153, 7.105, -2.204], [-4.615, 9.77, -2.204], [0.0, 7.105, -2.204], [-3.077, 7.105, -2.204], [1.538, 4.441, -2.204], [-1.538, 4.441, -2.204], [0.0, 1.776, -0.317], [-6.153, 7.105, -0.317], [-4.615, 9.77, -0.317], [0.0, 7.105, -0.317], [-3.077, 7.105, -0.317], [1.538, 4.441, -0.317], [-1.538, 4.441, -0.317], [-4.615, 7.993, 0.307], [-3.077, 5.329, 0.307], [-1.538, 7.993, 0.307], [-1.538, 2.664, 0.307], [0.0, 5.329, 0.307], [0.0, 0.0, 0.307], [1.538, 2.664, 0.307], [-4.615, 7.993, 2.2], [-3.077, 5.329, 2.2], [-1.538, 7.993, 2.2], [-1.538, 2.664, 2.2], [0.0, 5.329, 2.2], [0.0, 0.0, 2.2], [1.538, 2.664, 2.2], [0.0, 1.776, 2.831], [-6.153, 7.105, 2.831], [-4.615, 9.77, 2.831], [0.0, 7.105, 2.831], [-3.077, 7.105, 2.831], [1.538, 4.441, 2.831], [-1.538, 4.441, 2.831], [-0.001, 1.772, 4.724], [-6.155, 7.104, 4.724], [-4.617, 9.766, 4.726], [0.0, 7.105, 4.72], [-3.077, 7.105, 4.723], [1.54, 4.438, 4.723], [-1.538, 4.438, 4.72], [1.535, 0.885, 5.353], [-4.616, 6.217, 5.344], [-3.078, 8.881, 5.354], [-3.076, 3.551, 5.342], [-1.538, 6.215, 5.341], [3.077, 3.548, 5.353], [0.001, 3.549, 5.344], [-3.077, 3.551, 7.234], [-1.537, 6.213, 7.233], [0.002, 3.546, 7.237], [-4.617, 6.218, 7.237], [1.535, 0.882, 7.252], [-3.078, 8.882, 7.253], [3.079, 3.546, 7.253], [0.002, 5.322, 7.848], [-3.079, 5.33, 7.849], [-1.536, 7.987, 7.855], [-1.54, 2.664, 7.856], [-4.618, 7.991, 7.87], [1.537, 2.658, 7.87], [0.0, -0.003, 7.892], [0.006, 5.318, 9.753], [-3.08, 5.333, 9.753], [-1.528, 7.98, 9.758], [-1.54, 2.673, 9.759], [-4.618, 7.992, 9.78], [1.539, 2.656, 9.78], [-3.081, 10.651, 9.82], [-3.083, 3.558, 10.35], [-1.533, 6.2, 10.35], [-4.616, 6.213, 10.371], [0.0, 3.547, 10.371], [-3.069, 8.861, 10.378], [3.066, 3.562, 10.378], [-6.152, 8.877, 10.409], [-2.874, 8.462, 12.317], [2.826, 3.927, 12.317], [-3.243, 3.801, 12.327], [-1.398, 5.939, 12.328], [-4.714, 6.338, 12.375], [0.07, 3.395, 12.375], [-6.126, 8.888, 12.422], [0.67, 5.03, 14.444], [-1.632, 3.708, 14.439], [-2.998, 6.05, 14.441], [-0.68, 7.382, 14.445], [-0.272, 1.372, 14.455], [-6.639, 7.062, 14.456], [2.019, 2.692, 14.479], [-4.348, 8.384, 14.478], [-1.144, 5.518, 16.531], [-2.494, 7.856, 16.532], [3.846, 2.214, 16.538], [2.489, 4.566, 16.523], [-3.483, 4.24, 16.52], [-4.825, 6.561, 16.556], [1.534, 0.882, 16.591], [0.199, 3.197, 16.559], [-0.676, 7.375, 18.66], [-6.638, 7.038, 18.666], [-0.297, 1.379, 18.663], [-1.644, 3.716, 18.652], [-2.986, 6.045, 18.654], [-4.326, 8.378, 18.669], [2.023, 2.721, 18.66], [0.674, 5.052, 18.65], [-4.831, 6.576, 20.785], [1.525, 0.908, 20.765], [0.192, 3.218, 20.72], [-1.142, 5.522, 20.765], [-2.486, 7.84, 20.788], [3.86, 2.195, 20.796], [2.505, 4.554, 20.802], [-3.475, 4.237, 20.787]]}, "structure_relaxed_in_r2scan": {"lattice_angstrom": [[4.615, 2.664, 0.0], [-7.692, 7.993, 0.0], [0.186, -3.885, 37.776]], "species": ["Al", "Al", "Al", "Al", "Al", "Al", "Al", "Al", "Al", "Al", "Al", "Al", "Al", "Al", "Al", "Si", "Si", "Si", "Si", "Si", "Si", "Si", "C", "C", "C", "C", "C", "C", "C", "Si", "Si", "Si", "Si", "Si", "Si", "Si", "C", "C", "C", "C", "C", "C", "C", "Si", "Si", "Si", "Si", "Si", "Si", "Si", "C", "C", "C", "C", "C", "C", "C", "Si", "Si", "Si", "Si", "Si", "Si", "Si", "C", "C", "C", "C", "C", "C", "C", "Si", "Si", "Si", "Si", "Si", "Si", "Si", "C", "C", "C", "C", "C", "C", "C", "Si", "Si", "Si", "Si", "Si", "Si", "Si", "C", "C", "C", "C", "C", "C", "C", "Si", "Si", "Si", "Si", "Si", "Si", "Si", "C", "C", "C", "C", "C", "C", "C", "Si", "Si", "Si", "Si", "Si", "Si", "Si", "C", "C", "C", "C", "C", "C", "C", "Si", "Si", "Si", "Si", "Si", "Si", "Si", "C", "C", "C", "C", "C", "C", "C", "Al", "Al", "Al", "Al", "Al", "Al", "Al", "Al", "Al", "Al", "Al", "Al", "Al", "Al", "Al", "Al", "Al", "Al", "Al", "Al", "Al", "Al", "Al", "Al", "Al", "Al", "Al", "Al", "Al", "Al", "Al", "Al", "Al", "Al", "Al", "Al", "Al", "Al", "Al"], "cartesian_positions_angstrom": [[-2.804, 3.95, -14.996], [-4.124, 6.254, -15.0], [0.862, 2.956, -14.98], [-3.174, 9.932, -14.979], [-1.452, 1.619, -14.962], [-0.492, 5.294, -14.983], [-5.483, 8.598, -14.972], [-1.811, 7.59, -14.992], [0.044, 7.128, -12.968], [1.426, 4.584, -12.92], [-6.09, 6.955, -12.926], [2.896, 2.092, -12.88], [0.179, 1.488, -12.873], [-3.361, 7.563, -12.866], [-1.293, 3.962, -12.858], [0.008, 7.112, -10.425], [-3.089, 7.119, -10.408], [-1.536, 4.429, -10.408], [1.535, 4.448, -10.392], [-6.154, 7.106, -10.391], [0.003, 1.773, -10.379], [3.072, 1.789, -10.381], [-1.54, 6.22, -9.806], [-4.616, 6.218, -9.77], [-3.08, 3.558, -9.766], [0.004, 3.55, -9.756], [-3.08, 8.892, -9.76], [-6.149, 8.879, -9.756], [3.073, 3.563, -9.754], [-1.539, 6.219, -7.893], [-4.614, 6.218, -7.877], [-3.078, 3.556, -7.876], [0.002, 3.553, -7.867], [-3.077, 8.887, -7.868], [3.075, 3.559, -7.863], [-6.15, 8.881, -7.863], [-3.075, 5.332, -7.258], [-1.538, 7.993, -7.258], [-0.002, 5.333, -7.257], [-1.54, 2.67, -7.247], [-4.612, 7.993, -7.248], [-3.077, 10.662, -7.245], [1.54, 2.665, -7.245], [-4.614, 7.993, -5.351], [-3.076, 5.331, -5.356], [-1.538, 7.992, -5.356], [-1.54, 2.667, -5.351], [-0.002, 5.331, -5.356], [0.0, 0.001, -5.349], [1.539, 2.665, -5.348], [1.539, 0.888, -4.722], [-4.615, 6.216, -4.725], [-3.076, 8.882, -4.724], [-3.078, 3.554, -4.725], [-1.539, 6.218, -4.725], [3.077, 3.554, -4.722], [-0.0, 3.554, -4.724], [1.538, 0.888, -2.831], [-4.615, 6.217, -2.831], [-3.077, 8.882, -2.831], [-3.077, 3.553, -2.831], [-1.538, 6.217, -2.831], [3.077, 3.553, -2.831], [0.0, 3.553, -2.831], [0.0, 1.776, -2.204], [-6.153, 7.105, -2.204], [-4.615, 9.77, -2.204], [0.0, 7.105, -2.204], [-3.077, 7.105, -2.204], [1.538, 4.441, -2.204], [-1.538, 4.441, -2.204], [0.0, 1.776, -0.317], [-6.153, 7.105, -0.317], [-4.615, 9.77, -0.317], [0.0, 7.105, -0.317], [-3.077, 7.105, -0.317], [1.538, 4.441, -0.317], [-1.538, 4.441, -0.317], [-4.615, 7.993, 0.307], [-3.077, 5.329, 0.307], [-1.538, 7.993, 0.307], [-1.538, 2.664, 0.307], [0.0, 5.329, 0.307], [0.0, 0.0, 0.307], [1.538, 2.664, 0.307], [-4.615, 7.993, 2.2], [-3.077, 5.329, 2.2], [-1.538, 7.993, 2.2], [-1.538, 2.664, 2.2], [0.0, 5.329, 2.2], [0.0, 0.0, 2.2], [1.538, 2.664, 2.2], [0.0, 1.776, 2.831], [-6.153, 7.105, 2.831], [-4.615, 9.77, 2.831], [0.0, 7.105, 2.831], [-3.077, 7.105, 2.831], [1.538, 4.441, 2.831], [-1.538, 4.441, 2.831], [-0.0, 1.772, 4.725], [-6.156, 7.104, 4.725], [-4.616, 9.767, 4.727], [0.001, 7.105, 4.722], [-3.076, 7.105, 4.724], [1.54, 4.438, 4.724], [-1.537, 4.439, 4.722], [1.537, 0.884, 5.353], [-4.616, 6.218, 5.346], [-3.078, 8.88, 5.353], [-3.076, 3.551, 5.344], [-1.537, 6.215, 5.343], [3.077, 3.549, 5.353], [0.002, 3.549, 5.345], [-3.077, 3.55, 7.235], [-1.537, 6.213, 7.235], [0.003, 3.545, 7.237], [-4.616, 6.217, 7.239], [1.535, 0.882, 7.25], [-3.078, 8.88, 7.251], [3.079, 3.545, 7.25], [0.002, 5.321, 7.851], [-3.078, 5.329, 7.852], [-1.535, 7.988, 7.858], [-1.539, 2.663, 7.855], [-4.618, 7.991, 7.871], [1.538, 2.657, 7.869], [0.001, -0.004, 7.888], [0.005, 5.316, 9.75], [-3.079, 5.328, 9.752], [-1.53, 7.98, 9.757], [-1.538, 2.667, 9.753], [-4.618, 7.989, 9.778], [1.538, 2.655, 9.776], [-3.075, 10.653, 9.808], [-3.081, 3.554, 10.345], [-1.534, 6.2, 10.351], [-4.616, 6.211, 10.374], [-0.0, 3.546, 10.371], [-3.07, 8.863, 10.374], [3.07, 3.556, 10.37], [-6.148, 8.877, 10.414], [-2.898, 8.543, 12.31], [2.879, 3.866, 12.307], [-3.203, 3.737, 12.32], [-1.414, 6.001, 12.329], [-4.683, 6.295, 12.372], [0.051, 3.437, 12.37], [-6.152, 8.893, 12.415], [0.669, 5.029, 14.441], [-1.635, 3.717, 14.444], [-2.992, 6.053, 14.445], [-0.676, 7.38, 14.454], [-0.28, 1.382, 14.458], [-6.646, 7.074, 14.455], [2.015, 2.691, 14.46], [-4.353, 8.389, 14.461], [-1.135, 5.522, 16.531], [-2.488, 7.862, 16.517], [3.842, 2.212, 16.531], [2.489, 4.563, 16.517], [-3.477, 4.239, 16.522], [-4.826, 6.573, 16.543], [1.527, 0.888, 16.582], [0.204, 3.198, 16.554], [-0.68, 7.384, 18.646], [-6.641, 7.039, 18.648], [-0.288, 1.376, 18.64], [-1.638, 3.71, 18.631], [-2.983, 6.046, 18.641], [-4.336, 8.382, 18.649], [2.011, 2.724, 18.639], [0.666, 5.063, 18.638], [-4.835, 6.575, 20.736], [1.521, 0.91, 20.71], [0.196, 3.215, 20.681], [-1.14, 5.528, 20.724], [-2.492, 7.86, 20.744], [3.849, 2.211, 20.746], [2.495, 4.556, 20.735], [-3.479, 4.238, 20.746]]}}, {"contact_face": "(111)", "contact_strains_percent": [-3.9, -3.9], "area_angstrom2": 57.4, "formula": "C63Al51Si62", "electron_barrier_eV": 1.87, "hole_barrier_eV": 1.04, "interface_energy_J_per_m2": 1.46, "rough_electron_barrier_at_the_opposite_face_eV": 1.22, "k_mesh": [4, 4, 1], "largest_force_eV_per_angstrom": 0.101, "relaxation_settled": true, "thickest_mixed_layer_angstrom": 0.0, "contact_atoms": 51, "contact_atoms_over_3.6_angstrom_from_the_semiconductors": 34, "structure_from_the_learned_potential": {"lattice_angstrom": [[6.153, 5.329, 0.0], [-7.692, 2.664, 0.0], [0.818, -1.302, 36.814]], "species": ["Al", "Al", "Al", "Al", "Al", "Al", "Al", "Al", "Al", "Al", "Al", "Al", "Al", "Al", "Al", "Al", "Al", "Al", "Al", "Si", "Si", "Si", "Si", "Si", "Si", "C", "C", "C", "C", "C", "C", "C", "Si", "Si", "Si", "Si", "Si", "Si", "Si", "C", "C", "C", "C", "C", "C", "C", "Si", "Si", "Si", "Si", "Si", "Si", "Si", "C", "C", "C", "C", "C", "C", "C", "Si", "Si", "Si", "Si", "Si", "Si", "Si", "C", "C", "C", "C", "C", "C", "C", "Si", "Si", "Si", "Si", "Si", "Si", "Si", "C", "C", "C", "C", "C", "C", "C", "Si", "Si", "Si", "Si", "Si", "Si", "Si", "C", "C", "C", "C", "C", "C", "C", "Si", "Si", "Si", "Si", "Si", "Si", "Si", "C", "C", "C", "C", "C", "C", "C", "Si", "Si", "Si", "Si", "Si", "Si", "Si", "C", "C", "C", "C", "C", "C", "C", "Si", "Si", "Si", "Si", "Si", "Si", "Si", "C", "C", "C", "C", "C", "C", "C", "Al", "Al", "Al", "Al", "Al", "Al", "Al", "Al", "Al", "Al", "Al", "Al", "Al", "Al", "Al", "Al", "Al", "Al", "Al", "Al", "Al", "Al", "Al", "Al", "Al", "Al", "Al", "Al", "Al", "Al", "Al", "Al"], "cartesian_positions_angstrom": [[0.001, 1.799, -15.248], [-3.077, 5.358, -15.246], [-0.519, 4.475, -15.235], [-5.115, 3.586, -15.232], [4.103, 5.341, -15.25], [2.042, 3.587, -15.236], [-1.008, 7.137, -15.227], [-2.568, 2.679, -15.232], [1.541, 6.246, -15.187], [-6.695, 3.274, -12.89], [-4.613, 4.994, -12.889], [-2.005, 4.2, -12.889], [-2.622, 6.86, -12.892], [0.531, 3.264, -12.891], [-1.536, 1.53, -12.897], [-4.059, 2.379, -12.829], [-0.022, 5.99, -12.834], [2.528, 5.018, -12.833], [-0.001, 1.778, -10.448], [-3.103, 1.794, -10.394], [-0.002, 7.076, -10.39], [1.565, 4.457, -10.391], [-4.599, 4.428, -10.381], [-1.535, 4.463, -10.379], [4.596, 4.436, -10.379], [0.012, 3.629, -9.795], [-1.61, 0.864, -9.795], [-6.096, 3.506, -9.795], [1.538, 6.219, -9.754], [-3.061, 3.563, -9.752], [3.076, 3.537, -9.752], [-1.554, 6.228, -9.75], [0.005, 3.562, -7.896], [-6.149, 3.547, -7.896], [-1.548, 0.89, -7.896], [-3.072, 3.554, -7.858], [1.539, 6.219, -7.856], [3.075, 3.551, -7.858], [-1.539, 6.223, -7.857], [1.535, 2.66, -7.26], [-1.531, 2.666, -7.26], [-0.003, 0.008, -7.26], [-4.614, 2.666, -7.244], [-0.0, 5.331, -7.244], [3.077, 5.329, -7.244], [-3.076, 5.33, -7.243], [-4.615, 2.666, -5.35], [-3.076, 5.33, -5.347], [-1.534, 2.664, -5.358], [0.001, 5.329, -5.349], [0.001, 0.005, -5.358], [1.536, 2.664, -5.358], [3.079, 5.33, -5.35], [-6.153, 3.554, -4.722], [3.075, 3.552, -4.721], [-3.073, 3.552, -4.721], [-1.538, 6.221, -4.721], [-1.537, 0.889, -4.722], [0.0, 3.552, -4.722], [1.539, 6.218, -4.719], [-6.153, 3.553, -2.831], [3.077, 3.553, -2.831], [-3.077, 3.553, -2.831], [-1.538, 6.217, -2.831], [-1.538, 0.888, -2.831], [0.0, 3.553, -2.831], [1.538, 6.217, -2.831], [0.0, 1.776, -2.204], [1.538, 4.441, -2.204], [-4.615, 4.441, -2.204], [4.615, 4.441, -2.204], [-3.077, 1.776, -2.204], [-1.538, 4.441, -2.204], [0.0, 7.105, -2.204], [0.0, 1.776, -0.317], [1.538, 4.441, -0.317], [-4.615, 4.441, -0.317], [4.615, 4.441, -0.317], [-3.077, 1.776, -0.317], [-1.538, 4.441, -0.317], [0.0, 7.105, -0.317], [-4.615, 2.664, 0.307], [-3.077, 5.329, 0.307], [-1.538, 2.664, 0.307], [0.0, 5.329, 0.307], [0.0, 0.0, 0.307], [1.538, 2.664, 0.307], [3.077, 5.329, 0.307], [-4.615, 2.664, 2.2], [-3.077, 5.329, 2.2], [-1.538, 2.664, 2.2], [0.0, 5.329, 2.2], [0.0, 0.0, 2.2], [1.538, 2.664, 2.2], [3.077, 5.329, 2.2], [0.0, 1.776, 2.831], [1.538, 4.441, 2.831], [-4.615, 4.441, 2.831], [4.615, 4.441, 2.831], [-3.077, 1.776, 2.831], [-1.538, 4.441, 2.831], [0.0, 7.105, 2.831], [-0.0, 1.774, 4.723], [1.537, 4.439, 4.724], [-4.615, 4.439, 4.724], [4.614, 4.438, 4.723], [-3.076, 1.773, 4.723], [-1.539, 4.439, 4.724], [-0.0, 7.104, 4.724], [-6.154, 3.551, 5.348], [3.075, 3.55, 5.348], [-3.077, 3.549, 5.347], [-1.539, 6.216, 5.347], [-1.538, 0.885, 5.348], [-0.001, 3.55, 5.347], [1.538, 6.215, 5.347], [1.538, 6.213, 7.242], [-1.54, 6.214, 7.243], [3.075, 3.549, 7.244], [-1.537, 0.883, 7.245], [-0.002, 3.548, 7.244], [-6.154, 3.551, 7.244], [-3.076, 3.548, 7.244], [-3.078, 5.325, 7.86], [-0.002, 5.325, 7.857], [3.077, 5.324, 7.861], [-4.616, 2.661, 7.86], [1.536, 2.662, 7.866], [-1.539, 2.658, 7.863], [-7.689, 2.661, 7.864], [-3.077, 5.324, 9.768], [-0.005, 5.325, 9.763], [3.078, 5.322, 9.771], [-4.616, 2.659, 9.768], [1.534, 2.664, 9.778], [-1.541, 2.652, 9.774], [-7.684, 2.662, 9.777], [-3.077, 3.543, 10.363], [3.074, 3.549, 10.372], [-0.009, 3.549, 10.369], [1.537, 6.21, 10.359], [-1.537, 6.215, 10.369], [-1.536, 0.877, 10.375], [-6.148, 3.553, 10.378], [-1.475, 0.682, 12.362], [-0.152, 3.674, 12.355], [-3.066, 3.609, 12.36], [1.485, 6.154, 12.35], [3.135, 3.502, 12.376], [-1.617, 6.224, 12.382], [-5.942, 3.665, 12.371], [-1.589, 2.472, 14.327], [-7.395, 2.803, 14.409], [1.382, 2.91, 14.389], [3.038, 5.28, 14.405], [-4.488, 2.519, 14.433], [-0.12, 5.457, 14.471], [-3.083, 5.241, 14.524], [2.872, 6.467, 16.811], [0.281, 7.286, 16.753], [0.869, 4.617, 16.824], [5.395, 5.52, 16.85], [-1.724, 5.516, 16.846], [-1.214, 2.881, 16.908], [3.385, 3.75, 16.734], [-3.805, 3.77, 16.804], [1.324, 1.941, 16.862], [1.328, 6.123, 19.184], [-1.232, 7.021, 19.196], [-0.706, 4.354, 19.228], [3.877, 5.242, 19.201], [-3.278, 5.247, 19.185], [-2.775, 2.581, 19.215], [1.855, 3.451, 19.203], [-5.327, 3.45, 19.202], [-0.208, 1.68, 19.23]]}, "structure_relaxed_in_r2scan": {"lattice_angstrom": [[6.153, 5.329, 0.0], [-7.692, 2.664, 0.0], [0.756, -1.208, 36.851]], "species": ["Al", "Al", "Al", "Al", "Al", "Al", "Al", "Al", "Al", "Al", "Al", "Al", "Al", "Al", "Al", "Al", "Al", "Al", "Al", "Si", "Si", "Si", "Si", "Si", "Si", "C", "C", "C", "C", "C", "C", "C", "Si", "Si", "Si", "Si", "Si", "Si", "Si", "C", "C", "C", "C", "C", "C", "C", "Si", "Si", "Si", "Si", "Si", "Si", "Si", "C", "C", "C", "C", "C", "C", "C", "Si", "Si", "Si", "Si", "Si", "Si", "Si", "C", "C", "C", "C", "C", "C", "C", "Si", "Si", "Si", "Si", "Si", "Si", "Si", "C", "C", "C", "C", "C", "C", "C", "Si", "Si", "Si", "Si", "Si", "Si", "Si", "C", "C", "C", "C", "C", "C", "C", "Si", "Si", "Si", "Si", "Si", "Si", "Si", "C", "C", "C", "C", "C", "C", "C", "Si", "Si", "Si", "Si", "Si", "Si", "Si", "C", "C", "C", "C", "C", "C", "C", "Si", "Si", "Si", "Si", "Si", "Si", "Si", "C", "C", "C", "C", "C", "C", "C", "Al", "Al", "Al", "Al", "Al", "Al", "Al", "Al", "Al", "Al", "Al", "Al", "Al", "Al", "Al", "Al", "Al", "Al", "Al", "Al", "Al", "Al", "Al", "Al", "Al", "Al", "Al", "Al", "Al", "Al", "Al", "Al"], "cartesian_positions_angstrom": [[0.029, 1.767, -15.28], [-3.038, 5.312, -15.248], [-0.483, 4.438, -15.252], [-5.089, 3.543, -15.258], [4.134, 5.303, -15.293], [2.086, 3.549, -15.277], [-0.974, 7.095, -15.259], [-2.539, 2.644, -15.251], [1.573, 6.204, -15.244], [-6.703, 3.232, -12.945], [-4.618, 4.956, -12.871], [-1.988, 4.192, -12.878], [-2.638, 6.855, -12.877], [0.535, 3.205, -12.97], [-1.522, 1.521, -12.931], [-4.052, 2.351, -12.84], [-0.0, 5.968, -12.861], [2.515, 4.987, -12.844], [-0.009, 1.79, -10.428], [-3.112, 1.808, -10.367], [-0.002, 7.087, -10.372], [1.559, 4.481, -10.37], [-4.603, 4.443, -10.37], [-1.54, 4.483, -10.373], [4.586, 4.452, -10.367], [0.009, 3.648, -9.794], [-1.622, 0.876, -9.783], [-6.097, 3.514, -9.79], [1.532, 6.235, -9.734], [-3.063, 3.577, -9.743], [3.066, 3.549, -9.745], [-1.562, 6.247, -9.743], [0.001, 3.571, -7.894], [-6.153, 3.552, -7.892], [-1.554, 0.897, -7.889], [-3.078, 3.562, -7.854], [1.533, 6.227, -7.844], [3.069, 3.559, -7.855], [-1.546, 6.23, -7.854], [1.529, 2.666, -7.261], [-1.535, 2.673, -7.26], [-0.008, 0.015, -7.258], [-4.618, 2.674, -7.237], [-0.007, 5.338, -7.238], [3.072, 5.335, -7.236], [-3.082, 5.338, -7.239], [-4.619, 2.67, -5.345], [-3.079, 5.333, -5.345], [-1.537, 2.668, -5.357], [-0.003, 5.332, -5.346], [-0.003, 0.008, -5.355], [1.532, 2.666, -5.357], [3.075, 5.333, -5.344], [-6.157, 3.557, -4.723], [3.072, 3.554, -4.723], [-3.076, 3.555, -4.723], [-1.541, 6.224, -4.722], [-1.54, 0.893, -4.723], [-0.002, 3.555, -4.723], [1.536, 6.221, -4.719], [-6.153, 3.553, -2.831], [3.077, 3.553, -2.831], [-3.077, 3.553, -2.831], [-1.538, 6.217, -2.831], [-1.538, 0.888, -2.831], [0.0, 3.553, -2.831], [1.538, 6.217, -2.831], [0.0, 1.776, -2.204], [1.538, 4.441, -2.204], [-4.615, 4.441, -2.204], [4.615, 4.441, -2.204], [-3.077, 1.776, -2.204], [-1.538, 4.441, -2.204], [0.0, 7.105, -2.204], [0.0, 1.776, -0.317], [1.538, 4.441, -0.317], [-4.615, 4.441, -0.317], [4.615, 4.441, -0.317], [-3.077, 1.776, -0.317], [-1.538, 4.441, -0.317], [0.0, 7.105, -0.317], [-4.615, 2.664, 0.307], [-3.077, 5.329, 0.307], [-1.538, 2.664, 0.307], [0.0, 5.329, 0.307], [0.0, 0.0, 0.307], [1.538, 2.664, 0.307], [3.077, 5.329, 0.307], [-4.615, 2.664, 2.2], [-3.077, 5.329, 2.2], [-1.538, 2.664, 2.2], [0.0, 5.329, 2.2], [0.0, 0.0, 2.2], [1.538, 2.664, 2.2], [3.077, 5.329, 2.2], [0.0, 1.776, 2.831], [1.538, 4.441, 2.831], [-4.615, 4.441, 2.831], [4.615, 4.441, 2.831], [-3.077, 1.776, 2.831], [-1.538, 4.441, 2.831], [0.0, 7.105, 2.831], [0.002, 1.773, 4.721], [1.54, 4.438, 4.721], [-4.614, 4.438, 4.721], [4.616, 4.437, 4.721], [-3.075, 1.773, 4.721], [-1.537, 4.438, 4.721], [0.001, 7.102, 4.721], [-6.152, 3.549, 5.346], [3.078, 3.549, 5.345], [-3.075, 3.548, 5.346], [-1.537, 6.214, 5.345], [-1.536, 0.884, 5.346], [0.001, 3.549, 5.346], [1.54, 6.214, 5.345], [1.54, 6.212, 7.235], [-1.534, 6.211, 7.236], [3.079, 3.545, 7.235], [-1.534, 0.881, 7.237], [0.002, 3.546, 7.237], [-6.15, 3.546, 7.236], [-3.074, 3.544, 7.236], [-3.073, 5.321, 7.853], [0.004, 5.323, 7.858], [3.08, 5.322, 7.853], [-4.613, 2.658, 7.862], [1.539, 2.657, 7.856], [-1.536, 2.655, 7.86], [-7.686, 2.657, 7.862], [-3.07, 5.318, 9.75], [0.003, 5.32, 9.758], [3.084, 5.316, 9.751], [-4.61, 2.655, 9.765], [1.542, 2.656, 9.756], [-1.533, 2.65, 9.762], [-7.68, 2.652, 9.766], [-3.07, 3.541, 10.363], [3.082, 3.539, 10.35], [0.003, 3.543, 10.36], [1.545, 6.206, 10.363], [-1.531, 6.204, 10.366], [-1.53, 0.872, 10.364], [-6.144, 3.545, 10.377], [-1.49, 0.69, 12.334], [-0.109, 3.621, 12.328], [-3.033, 3.559, 12.343], [1.615, 6.112, 12.334], [3.104, 3.536, 12.336], [-1.659, 6.19, 12.352], [-6.021, 3.717, 12.349], [-1.545, 2.426, 14.344], [-7.408, 2.726, 14.372], [1.387, 2.951, 14.424], [3.112, 5.231, 14.488], [-4.499, 2.531, 14.399], [-0.061, 5.454, 14.404], [-3.193, 5.228, 14.514], [2.862, 6.49, 16.877], [0.278, 7.315, 16.757], [0.859, 4.644, 16.807], [5.389, 5.555, 16.847], [-1.73, 5.546, 16.822], [-1.216, 2.898, 16.933], [3.389, 3.773, 16.852], [-3.805, 3.79, 16.844], [1.319, 1.962, 16.885], [1.304, 6.16, 19.206], [-1.256, 7.045, 19.2], [-0.743, 4.395, 19.224], [3.855, 5.271, 19.226], [-3.3, 5.264, 19.202], [-2.804, 2.616, 19.241], [1.82, 3.489, 19.226], [-5.351, 3.481, 19.224], [-0.238, 1.718, 19.26]]}}, {"contact_face": "(311)", "contact_strains_percent": [-1.4, -5.6], "area_angstrom2": 49.2, "formula": "C54Al36Si54", "electron_barrier_eV": 2.17, "hole_barrier_eV": 0.73, "interface_energy_J_per_m2": 1.67, "rough_electron_barrier_at_the_opposite_face_eV": 1.43, "k_mesh": [4, 4, 1], "largest_force_eV_per_angstrom": 0.069, "relaxation_settled": true, "thickest_mixed_layer_angstrom": 0.0, "contact_atoms": 36, "contact_atoms_over_3.6_angstrom_from_the_semiconductors": 24, "structure_from_the_learned_potential": {"lattice_angstrom": [[-3.077, 5.329, 0.0], [-6.153, -5.329, 0.0], [-4.06, 0.596, 35.533]], "species": ["Al", "Al", "Al", "Al", "Al", "Al", "Al", "Al", "Al", "Al", "Si", "Si", "Si", "Si", "Si", "Si", "C", "C", "C", "C", "C", "C", "Si", "Si", "Si", "Si", "Si", "Si", "C", "C", "C", "C", "C", "C", "Si", "Si", "Si", "Si", "Si", "Si", "C", "C", "C", "C", "C", "C", "Si", "Si", "Si", "Si", "Si", "Si", "C", "C", "C", "C", "C", "C", "Si", "Si", "Si", "Si", "Si", "Si", "C", "C", "C", "C", "C", "C", "Si", "Si", "Si", "Si", "Si", "Si", "C", "C", "C", "C", "C", "C", "Si", "Si", "Si", "Si", "Si", "Si", "C", "C", "C", "C", "C", "C", "Si", "Si", "Si", "Si", "Si", "Si", "C", "C", "C", "C", "C", "C", "Si", "Si", "Si", "Si", "Si", "Si", "C", "C", "C", "C", "C", "C", "Al", "Al", "Al", "Al", "Al", "Al", "Al", "Al", "Al", "Al", "Al", "Al", "Al", "Al", "Al", "Al", "Al", "Al", "Al", "Al", "Al", "Al", "Al", "Al", "Al", "Al"], "cartesian_positions_angstrom": [[-8.421, 0.511, -14.94], [-4.548, -2.204, -14.945], [-3.052, 3.21, -14.924], [-3.803, 0.482, -14.859], [-1.454, -0.634, -13.13], [-6.22, 1.592, -13.103], [-7.626, -1.005, -12.911], [-6.203, -3.362, -12.933], [-2.802, 1.75, -12.802], [-4.88, -0.802, -12.808], [-1.531, -0.88, -10.452], [-6.153, 1.774, -10.446], [-6.143, -3.546, -10.396], [-7.699, -0.89, -10.386], [-4.615, -0.887, -10.36], [-3.078, 1.782, -10.354], [-3.064, -1.778, -9.794], [-7.684, 0.892, -9.771], [-1.53, 0.885, -9.766], [-3.088, 3.563, -9.758], [-4.622, 0.898, -9.759], [-6.157, -1.774, -9.744], [-3.071, -1.777, -7.887], [-1.534, 0.886, -7.872], [-7.686, 0.892, -7.875], [-3.08, 3.559, -7.868], [-4.62, 0.892, -7.866], [-6.156, -1.776, -7.859], [-3.077, -0.001, -7.257], [-4.61, -2.662, -7.253], [-9.225, 0.005, -7.247], [-1.542, 2.664, -7.248], [-4.616, 2.668, -7.247], [-6.154, 0.003, -7.244], [-6.153, 0.001, -5.349], [-4.614, 2.667, -5.35], [-4.612, -2.663, -5.353], [-3.076, -0.001, -5.355], [-1.539, 2.664, -5.351], [0.003, 0.003, -5.351], [-7.69, 0.89, -4.719], [-3.076, -1.776, -4.72], [-6.153, -1.777, -4.722], [-4.614, 0.889, -4.722], [-3.076, 3.555, -4.72], [-1.538, 0.887, -4.722], [-7.692, 0.888, -2.831], [-3.077, -1.776, -2.831], [-6.153, -1.776, -2.831], [-4.615, 0.888, -2.831], [-3.077, 3.553, -2.831], [-1.538, 0.888, -2.831], [-6.153, -3.553, -2.204], [-4.615, -0.888, -2.204], [-7.692, -0.888, -2.204], [-6.153, 1.776, -2.204], [-1.538, -0.888, -2.204], [-3.077, 1.776, -2.204], [-6.153, -3.553, -0.317], [-4.615, -0.888, -0.317], [-7.692, -0.888, -0.317], [-6.153, 1.776, -0.317], [-1.538, -0.888, -0.317], [-3.077, 1.776, -0.317], [-6.153, 0.0, 0.307], [-4.615, 2.664, 0.307], [-4.615, -2.664, 0.307], [-3.077, 0.0, 0.307], [-1.538, 2.664, 0.307], [0.0, 0.0, 0.307], [-6.153, 0.0, 2.2], [-4.615, 2.664, 2.2], [-4.615, -2.664, 2.2], [-3.077, 0.0, 2.2], [-1.538, 2.664, 2.2], [0.0, 0.0, 2.2], [-6.153, -3.553, 2.831], [-4.615, -0.888, 2.831], [-7.692, -0.888, 2.831], [-6.153, 1.776, 2.831], [-1.538, -0.888, 2.831], [-3.077, 1.776, 2.831], [-6.153, -3.554, 4.724], [-4.614, -0.89, 4.726], [-7.692, -0.891, 4.722], [-6.153, 1.775, 4.724], [-1.538, -0.89, 4.724], [-3.076, 1.774, 4.724], [-7.691, 0.884, 5.344], [-3.074, -1.778, 5.351], [-6.155, -1.777, 5.346], [-4.615, 0.887, 5.348], [-3.078, 3.549, 5.345], [-1.538, 0.886, 5.348], [-7.688, 0.881, 7.241], [-3.079, 3.545, 7.242], [-6.156, -1.777, 7.243], [-4.616, 0.887, 7.246], [-1.54, 0.886, 7.247], [-3.074, -1.78, 7.251], [-4.619, -2.67, 7.844], [-3.075, 5.32, 7.851], [-1.542, 2.664, 7.86], [-3.082, -0.0, 7.86], [-6.148, -0.002, 7.867], [-4.611, 2.658, 7.88], [-4.623, -2.672, 9.742], [-9.22, -0.012, 9.757], [-1.546, 2.665, 9.776], [-3.084, 0.002, 9.771], [-6.146, -0.003, 9.789], [-4.607, 2.656, 9.809], [-1.539, 0.88, 10.331], [-3.08, -1.78, 10.333], [-7.684, 0.886, 10.35], [-6.162, -1.783, 10.36], [-3.072, 3.551, 10.41], [-4.613, 0.885, 10.426], [-3.364, -1.731, 12.275], [-1.284, 0.79, 12.283], [-7.803, 1.017, 12.351], [-6.066, -1.954, 12.366], [-3.038, 3.72, 12.455], [-4.607, 0.719, 12.474], [-2.384, -0.477, 14.34], [-7.004, -0.518, 14.364], [-6.152, 2.091, 14.351], [-1.703, 2.227, 14.372], [-3.948, 1.362, 15.614], [-4.699, -1.3, 15.594], [-3.206, 4.07, 15.585], [-5.495, -3.928, 15.54], [-6.277, 0.657, 16.881], [-7.038, -1.993, 16.888], [-2.405, -2.002, 16.891], [-1.634, 0.68, 16.905], [-8.587, -0.065, 18.107], [-3.197, 2.6, 18.11], [-4.765, -2.728, 18.093], [-3.987, -0.056, 18.087], [-1.688, -0.786, 19.395], [-5.542, 1.896, 19.377], [-7.034, -3.448, 19.451], [-6.276, -0.757, 19.435]]}, "structure_relaxed_in_r2scan": {"lattice_angstrom": [[-3.077, 5.329, 0.0], [-6.153, -5.329, 0.0], [-4.074, 0.67, 35.886]], "species": ["Al", "Al", "Al", "Al", "Al", "Al", "Al", "Al", "Al", "Al", "Si", "Si", "Si", "Si", "Si", "Si", "C", "C", "C", "C", "C", "C", "Si", "Si", "Si", "Si", "Si", "Si", "C", "C", "C", "C", "C", "C", "Si", "Si", "Si", "Si", "Si", "Si", "C", "C", "C", "C", "C", "C", "Si", "Si", "Si", "Si", "Si", "Si", "C", "C", "C", "C", "C", "C", "Si", "Si", "Si", "Si", "Si", "Si", "C", "C", "C", "C", "C", "C", "Si", "Si", "Si", "Si", "Si", "Si", "C", "C", "C", "C", "C", "C", "Si", "Si", "Si", "Si", "Si", "Si", "C", "C", "C", "C", "C", "C", "Si", "Si", "Si", "Si", "Si", "Si", "C", "C", "C", "C", "C", "C", "Si", "Si", "Si", "Si", "Si", "Si", "C", "C", "C", "C", "C", "C", "Al", "Al", "Al", "Al", "Al", "Al", "Al", "Al", "Al", "Al", "Al", "Al", "Al", "Al", "Al", "Al", "Al", "Al", "Al", "Al", "Al", "Al", "Al", "Al", "Al", "Al"], "cartesian_positions_angstrom": [[-8.438, 0.495, -14.966], [-4.545, -2.225, -14.965], [-2.975, 3.187, -14.922], [-3.774, 0.464, -14.891], [-1.465, -0.709, -13.094], [-6.186, 1.624, -13.078], [-7.631, -0.957, -12.889], [-6.237, -3.407, -12.936], [-2.917, 1.734, -12.79], [-4.814, -0.832, -12.813], [-1.533, -0.878, -10.446], [-6.152, 1.771, -10.44], [-6.144, -3.54, -10.4], [-7.705, -0.886, -10.386], [-4.618, -0.886, -10.37], [-3.082, 1.785, -10.355], [-3.066, -1.778, -9.797], [-7.687, 0.896, -9.772], [-1.53, 0.89, -9.768], [-3.088, 3.564, -9.753], [-4.623, 0.896, -9.755], [-6.16, -1.77, -9.747], [-3.068, -1.774, -7.887], [-1.532, 0.891, -7.875], [-7.686, 0.896, -7.875], [-3.08, 3.562, -7.865], [-4.619, 0.896, -7.866], [-6.156, -1.771, -7.864], [-3.073, 0.003, -7.258], [-4.608, -2.656, -7.255], [-9.224, 0.009, -7.246], [-1.54, 2.669, -7.247], [-4.613, 2.672, -7.245], [-6.153, 0.006, -7.244], [-6.152, 0.003, -5.35], [-4.615, 2.668, -5.35], [-4.611, -2.661, -5.355], [-3.075, 0.001, -5.356], [-1.538, 2.666, -5.351], [0.002, 0.005, -5.351], [-7.691, 0.892, -4.722], [-3.076, -1.774, -4.722], [-6.152, -1.775, -4.723], [-4.613, 0.89, -4.723], [-3.076, 3.555, -4.722], [-1.539, 0.889, -4.723], [-7.692, 0.888, -2.831], [-3.077, -1.776, -2.831], [-6.153, -1.776, -2.831], [-4.615, 0.888, -2.831], [-3.077, 3.553, -2.831], [-1.538, 0.888, -2.831], [-6.153, -3.553, -2.204], [-4.615, -0.888, -2.204], [-7.692, -0.888, -2.204], [-6.153, 1.776, -2.204], [-1.538, -0.888, -2.204], [-3.077, 1.776, -2.204], [-6.153, -3.553, -0.317], [-4.615, -0.888, -0.317], [-7.692, -0.888, -0.317], [-6.153, 1.776, -0.317], [-1.538, -0.888, -0.317], [-3.077, 1.776, -0.317], [-6.153, 0.0, 0.307], [-4.615, 2.664, 0.307], [-4.615, -2.664, 0.307], [-3.077, 0.0, 0.307], [-1.538, 2.664, 0.307], [0.0, 0.0, 0.307], [-6.153, 0.0, 2.2], [-4.615, 2.664, 2.2], [-4.615, -2.664, 2.2], [-3.077, 0.0, 2.2], [-1.538, 2.664, 2.2], [0.0, 0.0, 2.2], [-6.153, -3.553, 2.831], [-4.615, -0.888, 2.831], [-7.692, -0.888, 2.831], [-6.153, 1.776, 2.831], [-1.538, -0.888, 2.831], [-3.077, 1.776, 2.831], [-6.152, -3.554, 4.721], [-4.614, -0.89, 4.722], [-7.692, -0.89, 4.718], [-6.152, 1.775, 4.72], [-1.537, -0.889, 4.72], [-3.076, 1.774, 4.719], [-7.689, 0.885, 5.34], [-3.072, -1.778, 5.345], [-6.154, -1.777, 5.341], [-4.614, 0.888, 5.342], [-3.076, 3.55, 5.341], [-1.537, 0.887, 5.344], [-7.685, 0.882, 7.23], [-3.076, 3.545, 7.231], [-6.153, -1.775, 7.23], [-4.612, 0.887, 7.233], [-1.538, 0.888, 7.235], [-3.07, -1.78, 7.238], [-4.616, -2.668, 7.834], [-3.072, 5.321, 7.841], [-1.538, 2.667, 7.854], [-3.078, 0.0, 7.85], [-6.143, -0.001, 7.858], [-4.606, 2.658, 7.87], [-4.621, -2.675, 9.719], [-9.222, -0.013, 9.734], [-1.547, 2.666, 9.759], [-3.085, -0.001, 9.748], [-6.147, -0.006, 9.768], [-4.605, 2.65, 9.787], [-1.542, 0.88, 10.317], [-3.079, -1.786, 10.312], [-7.686, 0.884, 10.33], [-6.16, -1.789, 10.353], [-3.075, 3.552, 10.403], [-4.615, 0.875, 10.416], [-3.302, -1.738, 12.229], [-1.321, 0.793, 12.24], [-7.801, 0.987, 12.294], [-6.056, -1.928, 12.332], [-3.057, 3.701, 12.422], [-4.622, 0.744, 12.443], [-2.39, -0.467, 14.294], [-7.0, -0.494, 14.308], [-6.169, 2.091, 14.296], [-1.68, 2.242, 14.313], [-3.956, 1.335, 15.666], [-4.723, -1.333, 15.68], [-3.232, 4.046, 15.618], [-5.512, -3.971, 15.643], [-6.264, 0.654, 16.93], [-7.064, -2.003, 16.934], [-2.415, -1.998, 16.978], [-1.65, 0.672, 17.031], [-8.562, -0.03, 18.23], [-3.179, 2.653, 18.291], [-4.786, -2.682, 18.244], [-3.999, -0.017, 18.284], [-1.664, -0.715, 19.563], [-5.55, 1.973, 19.493], [-7.02, -3.387, 19.685], [-6.245, -0.69, 19.692]]}}], "run_times": ["structure search with the learned potential PET-MAD, 7 runs (74 to 197 atoms): 396 to 816 s each on 16 vCPUs (AMD EPYC, Intel Xeon).", "r²SCAN relaxation in our DFT code, 4 runs (144 to 197 atoms): 99 to 198 s each on 16 vCPUs (AMD EPYC, Intel Xeon).", "r²SCAN single point in our DFT code (197 atoms): 400 s on 16 vCPUs (AMD EPYC).", "r²SCAN single point in our DFT code, 3 runs (144 to 180 atoms): 71 to 115 s each on 16 vCPUs (AMD EPYC, Intel Xeon)."]}